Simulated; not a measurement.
{"formula": "ZrCoAl3", "space_group": "Pnma", "property": "electric field gradients and quadrupole couplings", "method": {"name": "r²SCAN", "program": "dft", "known_error": "In our tests on 74 crystals, 83 quadrupole couplings of various elements lay typically 10% from the measured ones, and within 25% four times in five, though small ones can be far off."}, "notes": ["The gradients are for atoms at rest. Vzz is the tensor's principal value of largest size. A coupling is the size of eQVzz/h, for the isotope's tabulated quadrupole moment Q (Stone, IAEA, INDC(NDS)-0833, 2021). A site's number counts its element's sites in the structure's order.", "The remaining notes are on the crystal's structure and ground state.", "r²SCAN puts the magnetic metals Cr, Fe and Co too low in energy beside many of their compounds, so one that has been made can seem unstable, most of all where that element is among its competing phases."], "caution": "Some of these results are doubtful; see the notes after them.", "structure": {"cell": {"a": 7.949, "b": 3.912, "c": 10.195}, "sites": [["Zr", "4c", 0.1921, 0.25, 0.0153], ["Co", "4c", 0.1064, 0.25, 0.3522], ["Al", "4c", 0.0536, 0.25, 0.581], ["Al", "4c", 0.3538, 0.25, 0.72], ["Al", "4c", 0.3888, 0.25, 0.2961]], "relaxed_in": "r²SCAN", "starting_structure": "a calculated one from the Alexandria database"}, "values": {"sites": {"Zr": {"Vzz_1e21_V_per_m2": 5.12, "asymmetry": 0.24, "isotope": "91Zr", "quadrupole_coupling_size_MHz": 21.8, "highest_NQR_line_MHz": 6.47}, "Co": {"Vzz_1e21_V_per_m2": 2.5, "asymmetry": 0.03, "isotope": "59Co", "quadrupole_coupling_size_MHz": 25.4, "highest_NQR_line_MHz": 5.43}, "Al1": {"Vzz_1e21_V_per_m2": 2.0, "asymmetry": 0.41, "Vzz_axis": "at 54° to its shortest bond (to Co)", "isotope": "27Al", "quadrupole_coupling_size_MHz": 7.09, "highest_NQR_line_MHz": 2.06}, "Al2": {"Vzz_1e21_V_per_m2": 3.57, "asymmetry": 0.09, "Vzz_axis": "at 88° to its shortest bond (to Co)", "isotope": "27Al", "quadrupole_coupling_size_MHz": 12.7, "highest_NQR_line_MHz": 3.79}, "Al3": {"Vzz_1e21_V_per_m2": -4.51, "asymmetry": 0.42, "Vzz_axis": "towards a neighbouring Co", "isotope": "27Al", "quadrupole_coupling_size_MHz": 16.0, "highest_NQR_line_MHz": 4.64}}}, "ground_state": {"method": "r²SCAN", "program": "dft", "energy_above_hull_meV_per_atom": 96, "magnetic_order": "none"}, "notes_on_the_results": {"notes": ["By Löwdin's projections, Al1's p orbital along the axis of Vzz holds 0.73 electrons, and the two across it 0.82 each on average; Al2's p orbital along the axis of Vzz holds 0.67 electrons, and the two across it 0.83 each on average; Al3's p orbital along the axis of Vzz holds 0.87 electrons, and the two across it 0.71 each on average. These counts move charge from anions to cations, so they compare only between sites with like neighbours, and to about 0.03 electron. In our tests an imbalance of under 0.2 electron followed the gradient poorly.", "At Zr and Co, a coarser mesh of k-points may change the gradient by up to a quarter, or by 0.04 × 10²¹ V/m² where it is small."]}, "run_times": {"this_property": ["r²SCAN single point with electric field gradients, 2 runs (20 atoms): 11 s (280 k-points) and 25 s (576 k-points) on 16 vCPUs (AMD EPYC).", "r²SCAN single point (20 atoms, 280 k-points): 17 s on 16 vCPUs (AMD EPYC).", "Together these used 14 vCPU-minutes."]}}